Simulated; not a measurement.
{"formula": "SrAl4", "space_group": "I4/mmm", "property": "Raman spectrum", "method": {"name": "harmonic modes at Γ, from force constants by perturbation theory in r²SCAN", "program": "The DFT code, with our own scripts for the modes and their symmetries", "known_error": "In our tests on 8 metals, half of 23 measured Raman lines were met within 2.1%, but three were 13 to 15% off."}, "notes": ["The lines' areas aren't calculated.", "The k-points can move a metal's low modes far: in our tests a denser mesh raised one by half in one metal, and made a large imaginary one real in another."], "caution": "Some of these results are doubtful; see the notes after them.", "structure": {"cell": {"a": 4.455, "c": 11.208}, "sites": [["Sr", "2a", 0, 0, 0], ["Al", "4d", 0, 0.5, 0.25], ["Al", "4e", 0, 0, 0.3833]], "relaxed_in": "r²SCAN", "starting_structure": "a calculated one from the Materials Project"}, "values": {"lines_allowed_by_symmetry": 4, "strongest_line_cm-1": null, "strongest_line_percent_of_area": null, "strongest_line_efficiency_1e-9_per_cm_per_sr": null, "total_efficiency_1e-9_per_cm_per_sr": null, "lines": [{"frequency_cm-1": 60, "symmetry": "Eg", "kinetic_energy_and_motion": "Al 100%"}, {"frequency_cm-1": 244, "symmetry": "B1g", "kinetic_energy_and_motion": "Al 100%"}, {"frequency_cm-1": 310, "symmetry": "Eg", "kinetic_energy_and_motion": "Al 100%"}, {"frequency_cm-1": 368, "symmetry": "A1g", "kinetic_energy_and_motion": "Al 100%"}], "optical_modes_by_where_symmetry_allows_them": {"Raman": "A1g + B1g + 2Eg", "infrared": "2A2u + 2Eu"}}, "ground_state": {"method": "r²SCAN", "program": "dft", "energy_above_hull_meV_per_atom": 0, "magnetic_order": "none"}, "notes_on_the_results": {"notes": ["In r²SCAN the crystal has no gap, so any laser would be in resonance.", "A separate calculation of its harmonic spectrum, by frozen waves, found no imaginary mode at its own wavevectors."]}, "run_times": {"this_property": ["r²SCAN DFPT Γ-point phonons with their ground state (5 atoms, 864 k-points): 57 s on 16 vCPUs (AMD EPYC)."]}}